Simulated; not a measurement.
{"formula": "YIr3P", "space_group": "I4mm", "property": "orbital make-up of the electronic states", "method": {"name": "r²SCAN, with Löwdin's projections of the states", "program": "our DFT code", "known_error": "In our tests on 61 crystals, our DFT code and VASP agreed within 0.05 eV on a centre and 1 point on a share nine times in ten, but another choice of orbitals often changes a share by 10 to 60% of itself, and typically moves a centre by 0.1 eV, or by 0.3 for an early metal's d and 0.7 for a metal's p."}, "notes": ["Our DFT code projects the states on free atoms' orbitals, made orthogonal by Löwdin's method, and our own script averages over energy, so counts and shares are approximate.", "A shell's centre is the mean energy of the middle 80% of its filled states, over all its element's atoms, and its marks are the means around their 10% and 90% points. Its count includes its share of the bonds, so a formally empty shell has one too.", "Energies are from the Fermi level, and states are counted down to −12 eV, or −17 for Y 4d and P 3p. A shell may have gaps between its marks, so its centre is a mean and needn't be a level. Weight in a distant band can pull a mark far out, and the centre too.", "Densities of states are of both spins, and are converged to about 5%, except beside narrow peaks and in dips. Those at the Fermi level are averaged over about 0.1 eV, so beside a steep edge they take in its tail.", "The rest of the states lies in shells that aren't named, such as most elements' outer s, or in no orbital, as between the atoms. Most metals' empty p shells aren't projected on, so their neighbours' counts and shares take in part of that weight.", "The d shell of Y is wide enough to take in part of the neighbours' states, so its weight in the filled states and at the Fermi level can be too high.", "These states are calculated without spin–orbit coupling, which would split Ir 5d."], "values": {"filled_shells": {"Y 4d": {"electrons_per_atom": 2.1, "centre_eV": -2.83, "lower_mark_eV": -7.4, "upper_mark_eV": -0.5}, "Ir 5d": {"electrons_per_atom": 8.0, "centre_eV": -2.96, "lower_mark_eV": -5.6, "upper_mark_eV": -0.7}, "P 3p": {"electrons_per_atom": 3.4, "centre_eV": -5.7, "lower_mark_eV": -7.4, "upper_mark_eV": -2.1}}, "states_at_the_fermi_level_per_eV_per_atom": 0.51, "mean_states_per_eV_per_atom_in_ranges_from_the_fermi_level": {"−1.5 to 0 eV": 1.04, "−0.3 to 0 eV": 0.91, "0 to 0.3 eV": 0.41, "0 to 1.5 eV": 0.39}, "shares_at_the_fermi_level_percent": {"Ir 5d": 70, "Y 4d": 9, "P 3p": 6, "the rest": 15}, "states_at_the_fermi_level_per_eV_per_atom_of_its_element": {"Y 4d": 0.23, "Ir 5d": 0.59, "P 3p": 0.16}}, "structure": {"cell": {"a": 3.961, "c": 10.559}, "sites": [["Y", "2a", 0, 0, 0], ["Ir", "2a", 0, 0, 0.4148], ["Ir", "4b", 0, 0.5, 0.2415], ["P", "2a", 0, 0, 0.6245]], "relaxed_in": "r²SCAN", "starting_structure": "a calculated one from the Alexandria database"}, "ground_state": {"method": "r²SCAN", "program": "our DFT code", "energy_above_hull_meV_per_atom": 0, "magnetic_order": "none"}, "notes_on_the_results": {"notes": ["Within 1.5 eV of the Fermi level the density of states, per eV and atom and averaged over about 0.1 eV, is highest (1.62) at −0.95 eV. It stays above half of that from −1.33 to −0.53 eV. Within 1.5 eV of the Fermi level it is lowest (0.24) at the upper end of that range."]}, "run_times": {"this_property": ["Our DFT code, r²SCAN single point with density of states (5 atoms, 10×10×10 k-mesh, 18×18×18 k-mesh for the density of states): 61 s on 4 vCPUs (AMD EPYC)."]}}